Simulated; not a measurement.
{"formula": "Ca5Si2Te2", "space_group": "Cmce", "property": "relaxed structure and formation energy", "method": {"name": "r²SCAN+rVV10", "program": "dft"}, "notes": ["A learned potential took the relaxation's first steps, and DFT finished it. No distortion of lower symmetry was looked for, except any that an order of spins or orbitals brings, so the crystal may be unstable against one.", "The values with spin–orbit coupling rest on a further run, with no atom moved. All the others leave it out.", "The hull is built from a list of measured and predicted phases of these elements, in the same method. Most of those were relaxed by a learned potential and then loosely by DFT, which in a few left the potential's cell as it was.", "A label such as Ca1 counts that element's sites, in the structure's order.", "The formation energy is relative to fcc Ca, diamond Si and trigonal Te.", "Our list of phases has no other structure of this formula, so none was compared.", "Without spin–orbit coupling, a narrow gap in r²SCAN+rVV10 of a compound of Sb, Te, Hg or Tl can be too wide as well as too narrow."], "structure": {"cell": {"a": 15.798, "b": 7.911, "c": 7.924}, "sites": [["Ca", "4a", 0, 0, 0], ["Ca", "16g", 0.1284, 0.171, 0.3299], ["Si", "8f", 0, 0.1133, 0.6128], ["Te", "8d", 0.2059, 0, 0]], "relaxed_in": "r²SCAN+rVV10", "before_relaxation": {"source": "a guess, made by putting other elements into another crystal's structure, and relaxing or resizing it with learned potentials", "space_group": "Cmce", "cell": {"a": 15.728, "b": 7.979, "c": 7.989}, "sites": [["Ca", "4a", 0, 0, 0], ["Ca", "16g", 0.1278, 0.1698, 0.331], ["Si", "8f", 0, 0.1146, 0.6144], ["Te", "8d", 0.2047, 0, 0]]}}, "values": {"formation_energy_eV_per_atom": -1.203, "energy_above_hull_meV_per_atom": 0, "cohesive_energy_eV_per_atom": 4.06, "band_gap_eV": 1.2, "gap_is_direct": false, "least_direct_gap_eV": 1.28, "density_g_per_cm3": 3.43, "volume_Å3_per_atom": 27.51, "magnetic_order": "none", "formation_energy_with_spin_orbit_eV_per_atom": -1.199, "band_gap_with_spin_orbit_eV": 1.2, "least_direct_gap_with_spin_orbit_eV": 1.28, "dimensions_of_bonding": 3, "is_polar": false, "nearest_neighbours_Å": {"Si–Si": 2.53, "Ca–Si": 3.06, "Ca–Te": 3.18}, "neighbours": {"Ca1": "4 Si (2 at 3.19 and 2 at 3.20 Å), 2 Te at 3.25 Å and 8 Ca (4 at 3.56 and 4 at 3.58 Å)", "Ca2": "3 Si (2 at 3.06 and 1 at 3.16 Å), 3 Te (1 at 3.18, 1 at 3.19 and 1 at 3.24 Å) and 2 Ca at 3.56 and 3.58 Å", "Si": "1 Si at 2.53 Å and 8 Ca at 3.06 to 3.20 Å", "Te": "7 Ca at 3.18 to 3.25 Å"}, "lowest_mixture_of_other_formulas": [{"formula": "Ca5Si3", "space_group": "I4/mcm", "share_of_atoms": 0.444, "formation_energy_eV_per_atom": -0.574, "structure_is_from": "the Materials Project"}, {"formula": "CaTe", "space_group": "Fm-3m", "share_of_atoms": 0.444, "formation_energy_eV_per_atom": -1.927, "structure_is_from": "the Materials Project"}, {"formula": "CaSi", "space_group": "Cmcm", "share_of_atoms": 0.111, "formation_energy_eV_per_atom": -0.623, "structure_is_from": "the Materials Project"}], "energy_above_that_mixture_meV_per_atom": -22}, "notes_on_the_results": {"notes": ["Through its 2 Te, Ca1 shares corners with 12 Ca (Ca–Te–Ca 67 to 144°). Through its 3 Te, Ca2 shares edges with 2 Ca, and corners with 14 Ca (Ca–Te–Ca 67 to 146°). That count leaves out Si.", "The relaxed crystal is itself among the listed phases, one built by analogy with a form of Y₅Si₂Te₂.", "No moments survive from a start with parallel spins.", "The band gap is indirect, from a point near k = (0.08, 0.11, 0.17) to a point near k = (0, 0.59, 0.41). The least direct gap lies at a point near k = (0, 0.59, 0.41). Here k is in the reciprocal axes of the conventional cell."], "on_the_method": {"known_error": "On compounds with a large volume per atom in our tests, it missed measured formation enthalpies by 0.06 eV per atom and volumes by 1.7% on average. Its competing phases and elements may have used any of our builds. Put on one zero, their energies agreed within 0.13 meV per atom in nine of ten, but about one magnetic run in fifty ended in another state."}}, "run_times": {"relaxation_and_ground_state": ["The learned potential PET-MAD, first guess at the structure, which DFT may not use (18 atoms): 11 s on 4 vCPUs (AMD EPYC).", "r²SCAN+rVV10 single point, 2 runs (18 atoms, 3×3×3 k-mesh): 14 s and 29 s (spin-polarised) on 4 vCPUs (AMD EPYC).", "r²SCAN+rVV10 single point (18 atoms, 90 k-points): 12 s on 16 vCPUs (AMD EPYC).", "r²SCAN+rVV10 relaxation (18 atoms, 3×3×3 k-mesh, 5 steps): 6 s on 16 vCPUs (AMD EPYC).", "r²SCAN+rVV10 single point with band energies, 3 runs (18 atoms, 3×3×3 k-mesh): from 13 s (bands at 39 k-points) to 18 s (bands at 66 k-points) on 16 vCPUs (AMD EPYC), summing to 48 s.", "r²SCAN+rVV10+SOC single point with band energies (18 atoms, 3×3×3 k-mesh, bands at 12 k-points): 21 s on 16 vCPUs (AMD EPYC).", "Together these used 27 vCPU-minutes."]}}